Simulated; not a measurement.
{"formula": "Rb3Na2PuF9", "space_group": "P-3m1", "property": "effective masses", "method": {"name": "r²SCAN without spin–orbit coupling or phonons, as the bare bands' conductivity masses, averaged over each edge's carriers at 300 K", "program": "The DFT code and BoltzTraP2 26.3.1"}, "notes": ["A carrier's mass is the harmonic mean over directions.", "The distance to the next band is the least at one k-point, among the states within 0.1 eV of the edge.", "A density-of-states mass is that of one band with both spins which would hold as many carriers.", "The moments are held in their order, which a real crystal may have lost at 300 K. Another order, even of nearly the same energy, can halve or double a heavy mass.", "Values are capped at 50 mₑ. A heavier mass is only rough, and the interpolation's noise can make it far too light.", "In reality an actinide's 5f bands are much changed by spin–orbit coupling and by correlation, which are left out, so the figures for any edge that is made of them are only a rough guide.", "The remaining notes are on the crystal's structure and ground state.", "A partly filled 5f shell has several states in r²SCAN, and a calculation can end in one that is up to 0.1 eV per atom above the lowest, with another gap and another ranking of the magnetic orders.", "r²SCAN puts the filled 5f levels of plutonium too high and the empty ones too low, so the real gap may be much wider than r²SCAN's, as it was by 1.5 to 2 eV in our tests of three dioxides.", "r²SCAN can choose the wrong magnetic order, or give one to a crystal that really has none."], "caution": "Some of these results are doubtful; see the notes after them.", "structure": {"cell": {"a": 6.185, "c": 8.093}, "sites": [["Rb", "1a", 0, 0, 0], ["Rb", "2d", "1/3", "2/3", 0.2488], ["Na", "2d", "1/3", "2/3", 0.8417], ["Pu", "1b", 0, 0, 0.5], ["F", "3e", 0.5, 0, 0], ["F", "6i", 0.1589, 0.8411, 0.6635]], "relaxed_in": "r²SCAN", "starting_structure": "a calculated one from the Alexandria database"}, "values": {"electron_mass_mₑ": "over 50", "electron_masses_by_direction_mₑ": {"in the ab plane": "over 50", "along c": "over 50"}, "electron_density_of_states_mass_mₑ": 20, "effective_density_of_conduction_states_at_300_K_per_cm3": 2.2e+21, "conduction_bottom_at": "A", "distance_to_the_next_conduction_band_of_its_spin_eV": 0.59, "distance_to_the_conduction_bottom_of_the_other_spin_eV": 0.96, "hole_mass_mₑ": "over 50", "hole_masses_by_direction_mₑ": {"in the ab plane": "over 50", "along c": "over 50"}, "hole_density_of_states_mass_mₑ": 24, "effective_density_of_valence_states_at_300_K_per_cm3": 3e+21, "valence_top_at": "H", "distance_to_the_next_valence_band_of_its_spin_eV": 0.23, "distance_to_the_valence_top_of_the_other_spin_eV": 0.44}, "ground_state": {"method": "r²SCAN", "program": "dft", "energy_above_hull_meV_per_atom": 51, "magnetic_order": "ferromagnetic", "kind_of_order_is_decided_in_this_method": false}, "notes_on_the_results": {"notes": ["Electrons, whose edge lies at A: 790 mₑ in the ab plane and 680 along c, with a harmonic mean of 750. Their density-of-states mass, that of one band with both spins which would hold as many carriers as all their valleys do, is 19.6 mₑ. At the edge's own wavevector, the next band of its spin lies 0.69 eV higher. Among the states within 0.1 eV of the edge, that vertical distance falls to about 0.59 eV. The other spin's edge lies about 0.96 eV higher.", "Holes, whose edge lies at H: 560 mₑ in the ab plane and 280 along c, with a harmonic mean of 420. Their density-of-states mass, that of one band with both spins which would hold as many carriers as all their valleys do, is 24.4 mₑ. At the edge's own wavevector, the next band of its spin lies 0.25 eV lower. Among the states within 0.1 eV of the edge, that vertical distance falls to about 0.23 eV. The other spin's edge lies about 0.44 eV lower.", "HSE06 puts the valence top at A, so the holes' masses may differ from these.", "The gap of these bands, 1.46 eV, is well under HSE06's, 3.86, so their edges may be other states than the real ones, or have other shapes.", "The remaining notes are on the crystal's structure and ground state.", "The ground state's moments on plutonium are the spins alone, without the orbital moments that spin–orbit coupling brings. The real moments on plutonium, and their order, may be quite different, or they may vanish.", "The magnetic order is undecided, since the lowest states are too close to rank with confidence."], "on_the_method": {"known_error": "We have no test on magnets or on bands as narrow as its electrons' and holes', whose masses depend strongly on the functional, and whose real carriers often hop as small polarons."}}, "run_times": {"this_property": ["r²SCAN single point with band energies, 4 runs (15 atoms, 144 k-points, spin-polarised): from 23 s (bands at 31 k-points) to 1.7 min (bands at 320 k-points) on 16 vCPUs (Intel Xeon), summing to 4.0 min.", "BoltzTraP2, band interpolation and Boltzmann transport (15 atoms, 10 bands, 31 irreducible k-points): 4 s on 4 vCPUs (Intel Xeon).", "Together these used 64 vCPU-minutes."]}}